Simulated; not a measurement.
{"formula": "Ni14CuGe", "space_group": "Amm2", "property": "magnetic ground state among collinear orders", "method": {"name": "r²SCAN", "program": "dft", "known_error": "On metals of V to Ni other than oxides and halides in our tests, it told rightly whether a magnet has a net moment or is an antiferromagnet in 82 of 96, made strong magnets' net moments 14% too large on average, and gave moments to 13 of 22 that have no magnetic order. Its competing phases and elements may have used any of our builds. Put on one zero, their energies agreed within 0.13 meV per atom in nine of ten, but about one magnetic run in fifty ended in another state."}, "notes": ["The moments are spins alone, and a site's is that within a sphere whose radius is about 0.4 of its atom's shortest bond.", "A label such as Ni1 counts that element's sites, in the structure's order.", "Moments that are too large can reverse the polarisation's sign, as they do in iron.", "In our tests r²SCAN made most magnetic metals' net moments too large, a few by over half. A weak moment can be several times too large, and even a large one may not be real."], "caution": "Some of these results are doubtful; see the notes after them.", "values": {"magnetic_order": "ferromagnetic", "kind_of_order_is_decided_in_this_method": true, "net_moment_μB_per_formula_unit": 8.7, "magnetisation_T": 0.59, "site_moments_μB": {"Ni1": 0.8, "Ni2": 0.8, "Ni3": 0.77, "Ni4": 0.7, "Ni5": 0.79, "Ni6": 0.41, "Ni7": 0.65}, "spin_polarisation_at_fermi_level_percent": -70, "list_of_orders": [{"order": "parallel spins", "energy_meV_per_magnetic_atom": 0}, {"order": "spins opposed in all of the Ni4–Ni4 pairs at 4.08 Å (0.7 μB on only 6/7 of the Ni)", "energy_meV_per_magnetic_atom": 6.2}, {"order": "no moments", "energy_meV_per_magnetic_atom": 75}]}, "structure": {"cell": {"a": 8.113, "b": 4.958, "c": 8.538}, "sites": [["Ni", "2a", 0, 0, 0], ["Ni", "2a", 0, 0, 0.5004], ["Ni", "4c", 0.2465, 0, 0.1671], ["Ni", "4c", 0.2487, 0, 0.6671], ["Ni", "4d", 0, 0.2495, 0.75], ["Ni", "4e", 0.5, 0.2493, 0.0839], ["Ni", "8f", 0.2475, 0.25, 0.9177], ["Cu", "2b", 0.5, 0, 0.3341], ["Ge", "2b", 0.5, 0, 0.8351]], "relaxed_in": "r²SCAN", "starting_structure": "a calculated one from the Alexandria database"}, "ground_state": {"method": "r²SCAN", "program": "dft", "energy_above_hull_meV_per_atom": 47}, "notes_on_the_results": {"notes": ["By their coarse meshes of k-points, the list's energies can be several meV off.", "The polarisation is averaged over about 0.1 eV, and is negative since it favours the minority spin.", "This is the lowest state found from 14 collinear starts. The list's distances and energies, per Ni, are from rougher runs with fewer k-points, on the structure relaxed from parallel spins. With the two compared states relaxed and with the full k-points, the best other state lies 6.2 meV per Ni higher."]}}